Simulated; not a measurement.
{"formula": "Sc2Se3", "space_group": "C2/m", "property": "Bader charges", "method": {"name": "r²SCAN, with Bader's analysis of the density", "program": "our DFT code", "known_error": "In our tests on over 100 crystals, our DFT code's and VASP's mean charges of an element differed by 0.01 e in the median, and by about 0.3 e at most, in perchlorates, where our DFT code's match a calculation with all the electrons."}, "notes": ["A Bader charge is not an oxidation state: in a salt it's usually smaller, and in an alloy it also counts how the atoms share the space.", "Our own script averages the atoms' charges, and gives any maximum of the density on a bond between two like atoms of a non-metal or metalloid to those atoms."], "structure": {"cell": {"a": 6.67, "b": 11.542, "c": 6.666, "beta": 109.55}, "sites": [["Sc", "2a", 0, 0, 0], ["Sc", "2d", 0, 0.5, 0.5], ["Sc", "4g", 0, 0.3339, 0], ["Se", "4i", 0.2565, 0, 0.7514], ["Se", "8j", 0.2487, 0.3362, 0.7553]], "relaxed_in": "r²SCAN", "starting_structure": "a calculated one from the Alexandria database"}, "values": {"mean_charges_e": {"Sc": 1.8, "Se": -1.2}, "mean_basin_volumes_Å3": {"Sc": 10.7, "Se": 33.2}}, "ground_state": {"method": "r²SCAN", "program": "our DFT code", "energy_above_hull_meV_per_atom": 0, "magnetic_order": "none"}, "notes_on_the_results": {"notes": ["The remaining notes are on the crystal's structure and ground state.", "At its size, the gap in r²SCAN is typically 20 to 40% too narrow, by our tests, and can be under half the real one."]}, "run_times": {"this_property": ["Our DFT code, r²SCAN single point with Bader charges (10 atoms, 180 k-points): 29 s on 4 vCPUs (AMD EPYC)."]}}